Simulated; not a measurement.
{"formula": "CaSb10O10S6", "space_group": "C2/c", "property": "surface energy and band edges", "of": {"face": "(1 0 -1)", "termination": "Sb, with S at 0.17 Å beneath it as cut"}, "method": {"name": "r²SCAN on a slab, with HSE06 for the band edges that are marked so", "program": "dft", "known_error": "In our tests on ten faces, ionisation energies were on average 0.4 eV off in HSE06 and 0.8 in r²SCAN, and up to 1.1 and 1.7 too low (MgO), and seven faces' affinities 0.3 and 0.4 eV off on average, and up to 0.9 and 1.2; the surface energy is untested."}, "notes": ["The cut breaks 3.0 Sb–O (2.02 Å) bonds per nm², besides 3.0 Sb–S (3.17 Å) contacts, for the two new faces together.", "The slab is bare and stoichiometric. A learned potential (PET-OMat) chose its cut and starting positions, from which r²SCAN relaxed it, with its middle held. A reconstruction may have been missed.", "The values leave out spin–orbit coupling.", "The remaining notes are on the crystal's structure and ground state.", "The gap in r²SCAN is typically 20 to 30% too narrow, by our tests."], "values": {"surface_energy_J_per_m2": 0.35, "ionisation_energy_eV": 5.14, "electron_affinity_eV": 3.1, "ionisation_energy_hse06_eV": 5.4, "electron_affinity_hse06_eV": 2.9, "gap_at_face_eV": 2.03, "tensile_surface_stress_averaged_over_directions_N_per_m": -0.1, "outer_atoms_move_out_from_slab_middle_A": {"Sb": -0.41}}, "structure": {"cell": {"a": 25.599, "b": 5.721, "c": 17.142, "beta": 117.58}, "sites": [["Ca", "4e", 0, 0.0513, 0.25], ["Sb", "8f", 0.0484, 0.4932, 0.9096], ["Sb", "8f", 0.0601, 0.056, 0.0836], ["Sb", "8f", 0.097, 0.3885, 0.7501], ["Sb", "8f", 0.1638, 0.1131, 0.4503], ["Sb", "8f", 0.2261, 0.4095, 0.1324], ["O", "8f", 0.0242, 0.1698, 0.4815], ["O", "8f", 0.0298, 0.3844, 0.1796], ["O", "8f", 0.0438, 0.1439, 0.6637], ["O", "8f", 0.0615, 0.2808, 0.8251], ["O", "8f", 0.0824, 0.2451, 0.3717], ["S", "8f", 0.1723, 0.0722, 0.3119], ["S", "8f", 0.1751, 0.2533, 0.6417], ["S", "8f", 0.2043, 0.4836, 0.9742]], "relaxed_in": "r²SCAN", "starting_structure": "a measured one from the Crystallography Open Database", "slab": {"atoms": 162, "thickness_A": 25.0, "surface_cell": {"a": 5.72, "b": 23.3, "gamma": 90.0}}}, "ground_state": {"method": "r²SCAN", "program": "dft", "energy_above_hull_meV_per_atom": 0, "magnetic_order": "none"}, "notes_on_the_results": {"notes": ["Relaxing forms new Sb–O bonds of 2.05 Å in place of severed ones."]}, "run_times": {"this_property": ["The learned potential PET-OMat, first guess at the structure, which DFT may not use (54 atoms): 17 s on 4 vCPUs (AMD EPYC).", "The learned potential PET-OMat, screening and relaxations of candidate slabs, 4 runs: from 2.8 min (at most 128 atoms, 1 face) to 15 min (at most 128 atoms, 10 faces) on 16 vCPUs, summing to 29 min.", "r²SCAN single point, 13 runs: from 12 s (54 atoms, 3 k-points, cell with vacuum) to 86 s (162 atoms, 4 k-points, cell with vacuum) on 16 vCPUs (AMD EPYC), summing to 9.2 min.", "r²SCAN relaxation in a fixed cell, 6 runs (cell with vacuum): from 43 s (54 atoms, 6 k-points, 11 steps) to 2.1 min (108 atoms, 6 k-points, 9 steps) on 16 vCPUs (AMD EPYC), summing to 8.8 min.", "r²SCAN single point with band energies, 4 runs: from 17 s (54 atoms, 12 k-points, bands at 1 k-point) to 4.5 min (108 atoms, 8 k-points, bands at 18 k-points, cell with vacuum) on 16 vCPUs (AMD EPYC), summing to 12 min.", "HSE06 single point with band energies (54 atoms, 5 k-points, bands at 4 k-points): 63 s on 32 vCPUs (AMD EPYC).", "HSE06 single point, 3 runs (3 k-points, cell with vacuum): from 63 s (54 atoms) to 7.1 min (108 atoms) on 16 vCPUs (AMD EPYC), summing to 11 min.", "Together these used 19 vCPU-hours.", "These runs were for 3 cuts of its faces together."]}}